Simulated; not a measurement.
{"formula": "TaNbVO6", "space_group": "P-31c", "property": "refractive index and optical absorption", "method": {"name": "r²SCAN+U by independent particles, moved to HSE06's gap, without excitons, local fields, phonons or spin–orbit coupling", "program": "dft", "known_error": "We have no test on magnets, and in our tests on 54 other crystals with direct gaps over 1.2 eV, it missed the refractive index measured below the gap by 3% on average."}, "notes": ["In a magnet one shift for all transitions is crude, and those within an ion's own shell, which colour many such crystals, are missing.", "HSE06 can hold up moments and open a false gap in a compound that is really a metal, as many with one d electron or a mixed valence are.", "The onsets share the error of HSE06's gap. In our tests on seven magnetic oxides of Ti or V, HSE06's gap was 0.9 to 2.2 eV wider than the measured one.", "The remaining notes are on the crystal's structure and ground state.", "In our tests on oxides, the gap in r²SCAN with a U missed measured ones by 0.5 eV on average, and was about as often too wide as too narrow.", "r²SCAN+U can choose the wrong magnetic order, or give one to a crystal that really has none."], "caution": "Some of these results are doubtful; see the notes after them.", "values": {"refractive_index_at_long_wavelengths": 2.75, "electronic_permittivity": 7.58, "refractive_index_at_589_nm": 2.68, "refractive_index_at_589_nm_by_polarisation": {"across c": 2.57, "along c": 2.92}, "birefringence_at_long_wavelengths": 0.171, "birefringence_at_589_nm": 0.43, "abbe_number": null, "onset_of_direct_absorption_at_1_per_μm_eV": 1.56, "onset_above_band_gap_eV": 0.06, "onset_of_direct_absorption_at_10_per_μm_eV": 1.69, "direct_absorption_at_589_nm_per_μm": 28, "efficiency_of_an_ideal_solar_cell_0.5_μm_thick_by_direct_absorption_percent": 29.6}, "structure": {"cell": {"a": 5.063, "c": 9.055}, "sites": [["Ta", "2c", "1/3", "2/3", 0.25], ["Nb", "2b", 0, 0, 0], ["V", "2d", "2/3", "1/3", 0.25], ["O", "12i", 0.0162, 0.3318, 0.1265]], "relaxed_in": "r²SCAN+U (U = 1 eV on V)", "starting_structure": "a calculated one from the Alexandria database"}, "ground_state": {"method": "r²SCAN+U", "program": "dft", "energy_above_hull_meV_per_atom": 39, "magnetic_order": "antiferromagnetic"}, "notes_on_the_results": {"notes": ["Every transition is moved up by 0.66 eV, which makes the least direct gap 1.55 eV, as in HSE06. The band gap in HSE06 is 1.50 eV, and without phonons nothing is absorbed between the two.", "The transition across r²SCAN+U's least direct gap is weak: its Kane energy 2|p|²/m is 0.07 eV, as a mean over polarisations (0.08 across c and 0.06 along c). No transition at that point up to 3.0 eV higher has a mean Kane energy of 1 eV.", "The polarisations' onsets lie close together: their spread, from where one reaches 1 per μm to where all do, is 0.07 eV.", "Up to 9 eV, the mean ε₂, smoothed by 0.1 eV, has 5 peaks, of which the lowest in energy and the most prominent are 7.8 at 1.9 eV, 2.5 at 3.7 eV, 6.6 at 5.1 eV and 7.2 at 6.7 eV.", "Light of 589 nm lies above the direct gap, so the index there is the real part of a complex one, which we haven't tested and which can change fast with the wavelength. The mean index doesn't rise from 656 nm to 486, where it is 3.30 and 1.87, so it has no Abbe number.", "Sunlight (AM1.5G) offers 29.0 mA/cm² above the band gap of 1.50 eV, of which a film 500 nm thick on a mirror, with no reflection at its front, absorbs 26.8. With only the radiative loss of a perfect absorber with that gap, a film's efficiency would be 29.6%.", "The order of its spins splits polarisations that the given structure makes alike, so the spread of the onsets is unsure, and the birefringence may owe something to that order."]}, "run_times": {"this_property": ["HSE06 single point with band energies (36 atoms, 16 k-points, bands at 7 k-points, spin-polarised): 1.8 min on 16 vCPUs (AMD EPYC).", "r²SCAN+U single point with independent-particle optics (36 atoms, 128 k-points, 304 bands, k·p interpolation between the k-points, spin-polarised): 3.2 min on 16 vCPUs (AMD EPYC).", "r²SCAN+U single point with independent-particle optics (36 atoms, 128 k-points, 1 k-point for the optics, 105 empty bands, spin-polarised): 60 s on 16 vCPUs (AMD EPYC).", "Together these used 97 vCPU-minutes."]}}